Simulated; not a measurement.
{"formula": "KLaMnTe3", "space_group": "Cmcm", "property": "magnetic ground state among collinear orders", "method": {"name": "r²SCAN+rVV10", "program": "dft", "known_error": "On insulators without a U in our tests, it told rightly whether a magnet has a net moment or is an antiferromagnet in 124 of 135, missed measured ordered moments by 0.4 μB on average, and gave an order to 9 of 22 that really have none. Its competing phases and elements may have used any of our builds. Put on one zero, their energies agreed within 0.13 meV per atom in nine of ten, but about one magnetic run in fifty ended in another state."}, "notes": ["The moments are spins alone, and a site's is that within a sphere whose radius is about 0.4 of its atom's shortest bond.", "The values with spin–orbit coupling rest on a further run, with no atom moved and the spins started along c. All the others leave it out.", "Without a U, the gap in r²SCAN+rVV10 of a compound with moments on an open d shell can be several times too narrow.", "With spin–orbit coupling a gap in r²SCAN+rVV10 is usually too narrow, so it needn't be nearer the real one than the gap without."], "caution": "Some of these results are doubtful; see the notes after them.", "values": {"magnetic_order": "antiferromagnetic", "kind_of_order_is_decided_in_this_method": true, "net_moment_μB_per_formula_unit": 0.0, "site_moments_μB": {"Mn": [4.29, -4.29]}, "with_spin_orbit": {"sizes_of_spin_moments_μB": {"Mn": 4.28}}, "without_it_on_the_same_k_points": {"sizes_of_spin_moments_μB": {"Mn": 4.29}}, "list_of_orders": [{"order": "the ground state's order (spins opposed in all of the Mn–Mn pairs at 4.58 Å, none at 6.21 Å and half at 7.94 Å)", "energy_meV_per_magnetic_atom": -40}, {"order": "spins opposed in all of the Mn–Mn pairs at 4.58 Å, half at 6.21 Å and half at 7.94 Å", "energy_meV_per_magnetic_atom": -35}, {"order": "spins opposed in all of the Mn–Mn pairs at 4.58 Å, all at 6.21 Å and half at 7.94 Å", "energy_meV_per_magnetic_atom": -30}, {"order": "spins opposed in none of the Mn–Mn pairs at 4.58 Å, all at 6.21 Å and none at 7.94 Å", "energy_meV_per_magnetic_atom": -22}, {"order": "parallel spins", "energy_meV_per_magnetic_atom": 0}]}, "structure": {"cell": {"a": 4.569, "b": 15.204, "c": 12.228}, "sites": [["K", "4c", 0, 0.2506, 0.25], ["La", "4a", 0, 0, 0], ["Mn", "4c", 0, 0.5353, 0.25], ["Te", "4c", 0, 0.9296, 0.25], ["Te", "8f", 0, 0.3623, 0.5697]], "relaxed_in": "r²SCAN+rVV10", "starting_structure": "a calculated one from the Open Quantum Materials Database"}, "ground_state": {"method": "r²SCAN+rVV10", "program": "dft", "energy_above_hull_meV_per_atom": 19}, "notes_on_the_results": {"notes": ["By their coarse meshes of k-points, the list's energies can be several meV off.", "Spins are opposed in all of the Mn–Mn pairs at 4.57 Å and in none at 6.21 Å. The spins form alternating (110) layers, 4.4 Å apart.", "This is the lowest state found from nine collinear starts. The list's distances and energies, per Mn, are from rougher runs with fewer k-points, on the structure relaxed from parallel spins. With the two compared states relaxed and with the full k-points, this state lies 40 meV per Mn below parallel spins. The list leaves out further states, from −21 up.", "The ground state's band edges weren't searched for again with spin–orbit coupling, so its gap with that may be too wide."]}}